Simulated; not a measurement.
{"formula": "HfZr2IrAg2Al3", "space_group": "Amm2", "property": "optical response and colour of a metal", "method": {"name": "r²SCAN", "program": "dft", "known_error": "In our tests on 21 metals, its reflectance near 633 nm missed the measured one by 4 percentage points in the median, but by 19 to 28 in copper, TiN and AuAl₂, and in an earlier test by 38 in VN."}, "notes": ["The spectrum is that of independent particles, without local fields or spin–orbit coupling. The free electrons' damping isn't calculated, but taken as 0.1 eV. The transitions between bands are smeared by 0.1 eV, and their lifetimes, which would smooth peaks and dips, are left out.", "A reflectance is a flat surface's at normal incidence, and the colour is that of its mirror reflection in daylight. They and ε are means over polarisations. The film is free-standing and has that mean ε, and the sunlight is AM1.5G. The sphere is far smaller than the wavelength, and a value for a range is a mean over photon energy. The dip is the lowest clear local minimum from 390 to 750 nm, and its place is only rough.", "r²SCAN puts the filled d bands of Ag too high, so any transitions from them begin too low, in a true metal by some tenths of an eV.", "The lowest plasmon is taken as the first energy at which ε₁ rises through zero with an ε₂ under 2, or under 5 if that zero is sharp. The strongest peak of energy loss can lie far higher. Over 8 eV ε₁ often grazes zero, so the plasmon can be many eV wide, and another zero could have counted. Its energy hasn't been tested against measurement."], "values": {"unscreened_plasma_energy_of_free_electrons_eV": 2.88, "least_unscreened_plasma_energy_over_polarisations_eV": 2.54, "polarisation_of_plasmon_and_onset": "along a", "lowest_plasmon_eV": 15.2, "interband_onset_eV": null, "reflectance_percent": {"450 nm": 48, "550 nm": 46, "633 nm": 48, "650 nm": 50}, "permittivity_at_633_nm": {"ε1": 0.83, "ε2": 16}, "dip_in_reflectance": {"wavelength_nm": 400, "reflectance_percent": 40}, "interband_ε2": {"0.5 eV": 46, "0.75 eV": 31, "1 eV": 30, "1.25 eV": 28, "1.5 eV": 24, "2 eV": 15, "3 eV": 11, "5 eV": 9.8}, "colour_CIELAB": {"L*": 74, "a*": 0, "b*": -1, "C*": 1}, "sunlight_absorbed_by_an_opaque_piece_percent": 47, "daylight_through_a_10_nm_film_percent": 29, "width_of_hyperbolic_range_eV": 0.0, "absorption_of_a_small_sphere_in_water_um2_per_um3": {"400 to 700 nm": 16, "700 to 1350 nm": 5.4}, "mean_interband_ε2_from_800_to_2500_nm": 30}, "structure": {"cell": {"a": 4.19, "b": 11.555, "c": 6.748}, "sites": [["Hf", "2a", 0, 0, 0], ["Zr", "4d", 0, 0.203, 0.3935], ["Ir", "2a", 0, 0, 0.6023], ["Ag", "4e", 0.5, 0.1643, 0.0959], ["Al", "2b", 0.5, 0, 0.3612], ["Al", "4e", 0.5, 0.1196, 0.7153]], "relaxed_in": "r²SCAN", "starting_structure": "a calculated one from the Open Quantum Materials Database"}, "ground_state": {"method": "r²SCAN", "program": "dft", "energy_above_hull_meV_per_atom": 75, "magnetic_order": "none"}, "notes_on_the_results": {"notes": ["The free electrons' plasma energy is 2.88 eV (3.4 along a, 2.5 along b and 2.6 along c). The plasmon is given for light polarised along a, where the crystal conducts best. That polarisation's ε₁ first rises through zero at 1.26 eV, but with an ε₂ of 17 that is too damped to count as a plasmon. The lowest zero that is sharp, or has little loss, is the plasmon at 15.20 eV.", "Up to 8 eV, the mean ε₂ of the transitions between bands has a local peak of 11 at 4.7 eV. For light polarised along a, the ε₂ of the transitions between bands is already over 1 at 0.3 eV, the lowest energy that is looked at, so no onset is given. A clear window, in which it stays under 1 just above the plasmon, is looked for only where the plasmon lies under 5 eV.", "At 633 nm, by axis, ε is 2.2 + 12i along a, 0.89 + 17i along b and −0.58 + 17i along c. Depending on the polarisation, it reflects 42% along a, 51% along b and 52% along c, a contrast of 10 points.", "Between 0.5 and 5 eV, a small sphere of it in water absorbs with its most prominent peak at 4.08 eV, where its cross-section for each volume is 42 μm² per μm³ and ε is −0.01 + 8.3i for the polarisation that absorbs most. The sphere's plasmon needs ε₁ near −3.5 and a small ε₂.", "From 4.68 eV to 5.38 eV, ε₁ is negative for one polarisation and positive for another, and that is the widest of several such stretches. But to count as hyperbolic it has to be larger in size than ε₂ in both, and no such range is 0.05 eV wide. Within that stretch it comes nearest at 5.18 eV, where ε is 1.2 + 9.7i along a, −1.1 + 9.4i along b and −0.75 + 9.6i along c."]}, "run_times": {"this_property": ["r²SCAN single point with independent-particle optics (9 atoms, 360 k-points, 180-point k-mesh for the optics, 127 bands, k·p interpolation between the k-points): 2.0 min on 4 vCPUs (Intel Xeon)."]}}